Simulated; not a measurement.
{"formula": "CuScHfS4", "space_group": "Imma", "property": "spin–orbit splittings at the band edges", "method": {"name": "r²SCAN with spin–orbit coupling", "program": "dft", "known_error": "In our tests on 11 semiconductors with no atom heavier than tellurium, r²SCAN's split-off energies were typically 5% under the measured ones (in Carrier and Wei, arXiv:cond-mat/0403409), while its gaps are usually too narrow, and its spin splittings have had only one test against measurement (Sakano et al., arXiv:1205.3005)."}, "notes": ["The bands, and so the gap, were made self-consistent with spin–orbit coupling, with no atom moved.", "The crystal has an inversion, which with time reversal keeps every level twofold, so no band's spins are split.", "The remaining notes are on the crystal's structure and ground state.", "r²SCAN puts Cu's and Ag's filled d levels too high, so such a compound's gap is typically 0.6 to 1.1 eV too narrow, and can close."], "structure": {"cell": {"a": 7.343, "b": 7.343, "c": 10.401}, "sites": [["Cu", "4e", 0, 0.25, 0.6202], ["Sc", "4a", 0, 0, 0], ["Hf", "4c", 0.25, 0.25, 0.25], ["S", "8h", 0, 0.0076, 0.2493], ["S", "8i", 0.2442, 0.25, 0.0066]], "relaxed_in": "r²SCAN", "starting_structure": "a calculated one from the Alexandria database"}, "values": {"r²SCAN_gap_without_the_coupling_eV": 0.18, "r²SCAN_gap_with_the_coupling_eV": 0.18, "valence_top_at": "Γ", "conduction_bottom_at": "Γ", "valence_spin_splitting_meV": 0, "valence_spin_splitting_coefficient_α_eV_Å": 0, "conduction_spin_splitting_meV": 0, "conduction_spin_splitting_coefficient_α_eV_Å": 0}, "ground_state": {"method": "r²SCAN", "program": "dft", "energy_above_hull_meV_per_atom": 0, "magnetic_order": "none"}, "notes_on_the_results": {"notes": ["Without the coupling, the valence edge at Γ has three levels within 69 meV. With it, the second pair of levels there lies 36 meV lower than the first, and the third 68 meV lower. The closest fit to one threefold level has a split-off energy of under 1 meV. That doesn't count as a value, since unrelated levels can fit so small an energy by chance.", "Without the coupling, the conduction edge isn't a threefold level that lies clear of the other bands, so it gets no split-off energy."]}, "run_times": {"this_property": ["r²SCAN+SOC single point with band energies (14 atoms, 72 k-points, with a search for the band edges over many further k-points): 15 s on 16 vCPUs (AMD EPYC)."]}}